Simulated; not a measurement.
{"formula": "LaEu2SnN", "space_group": "P4/mmm", "property": "magnetic ground state among collinear orders", "method": {"name": "r²SCAN+rVV10", "program": "dft", "known_error": "On compounds whose moments are Eu's in our tests, it told rightly whether a magnet has a net moment or is an antiferromagnet in 40 of 65, gave a net moment to 25 of the 51 antiferromagnets, and gave moments to all 6 that have no magnetic order. Its competing phases and elements may have used any of our builds. Put on one zero, their energies agreed within 0.13 meV per atom in nine of ten, but about one magnetic run in fifty ended in another state."}, "notes": ["The moments are spins alone, and a site's is that within a sphere whose radius is about 0.4 of its atom's shortest bond.", "The values with spin–orbit coupling rest on a further run, with no atom moved and the spins started along c. All the others leave it out.", "The polarisation is averaged over about 0.1 eV.", "r²SCAN can make the volume of a compound of divalent Eu 5% too small. It also binds trivalent Eu too weakly, by about 0.6 eV for each Eu atom beyond its usual error, in our test against measurement."], "caution": "Some of these results are doubtful; see the notes after them.", "values": {"magnetic_order": "ferromagnetic", "kind_of_order_is_decided_in_this_method": true, "net_moment_μB_per_formula_unit": 13.99, "magnetisation_T": 1.27, "site_moments_μB": {"La": 0.07, "Eu": 6.61, "Sn": -0.13, "N": -0.17}, "spin_polarisation_at_fermi_level_percent": 93, "with_spin_orbit": {"sizes_of_spin_moments_μB": {"Eu": 6.58, "N": 0.17}, "net_spin_moment_μB_per_formula_unit": 13.94}, "without_it_on_the_same_k_points": {"sizes_of_spin_moments_μB": {"Eu": 6.62, "N": 0.17}, "net_spin_moment_μB_per_formula_unit": 14.0}, "list_of_orders": [{"order": "parallel spins", "energy_meV_per_magnetic_atom": 0}, {"order": "spins opposed in none of the Eu–Eu pairs at 3.56 Å, none of the other Eu–Eu pairs at 5.03 Å, none of the bridged Eu–Eu pairs at 5.03 Å and all of the Eu–Eu pairs at 5.06 Å", "energy_meV_per_magnetic_atom": 6.3}, {"order": "spins opposed in 1/4 of the Eu–Eu pairs at 3.56 Å, half of the other Eu–Eu pairs at 5.03 Å, half of the bridged Eu–Eu pairs at 5.03 Å and none of the Eu–Eu pairs at 5.06 Å", "energy_meV_per_magnetic_atom": 18.1}, {"order": "spins opposed in half of the Eu–Eu pairs at 3.56 Å, all of the other Eu–Eu pairs at 5.03 Å, all of the bridged Eu–Eu pairs at 5.03 Å and none of the Eu–Eu pairs at 5.06 Å", "energy_meV_per_magnetic_atom": 33}]}, "structure": {"cell": {"a": 5.033, "c": 5.057}, "sites": [["La", "1a", 0, 0, 0], ["Eu", "2e", 0, 0.5, 0.5], ["Sn", "1c", 0.5, 0.5, 0], ["N", "1b", 0, 0, 0.5]], "relaxed_in": "r²SCAN+rVV10", "starting_structure": "a guess, made by putting other elements into another crystal's structure, and relaxing or resizing it with learned potentials"}, "ground_state": {"method": "r²SCAN+rVV10", "program": "dft", "energy_above_hull_meV_per_atom": 0}, "notes_on_the_results": {"notes": ["By their coarse meshes of k-points, the list's energies can be several meV off.", "The pairs that N bridges at over 140° are Eu–N–Eu at 5.03 Å (180°).", "This is the lowest state found from nine collinear starts. The list's distances and energies, per Eu, are from rougher runs with fewer k-points, on the structure relaxed from parallel spins. With the full k-points, and relaxed only where that promised a gain, the best other state lies 6.3 meV per Eu higher. The list leaves out further states, from +21 up.", "r²SCAN puts europium's filled 4f states too high, which often closes a gap, and then makes its magnetic order and spin polarisation unreliable. In that functional the crystal's electrons nearly fill whole bands, so the real one may well be a semiconductor.", "Spin–orbit coupling takes the ground state's density of states at the Fermi level from 0.62 to 1.12 per eV per atom. So large a change may come from a sharp peak, and is then unreliable.", "r²SCAN+rVV10 can choose the wrong magnetic order in a metal."]}}